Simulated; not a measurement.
{"material": "amorphous Al₀.₆Ta₀.₄O₁.₃₈N₀.₃₅ on GaN", "family": "amorphous insulators on GaN and silicon carbide", "design": {"channel": "GaN", "host": "Al", "guest": "Ta", "share": 0.4, "nitrogen": 0.2}, "what": "band alignment of amorphous Al₀.₆Ta₀.₄O₁.₃₈N₀.₃₅ on GaN(0001)", "method": "The line-up is the mean of 10 stacks in r²SCAN, and the insulator's edges are the median of 6 vibrating cells in dielectric-dependent PBE0. All were quenched with the learned potential PET-MAD. The channel's edges are HSE06's, with spin–orbit coupling. The code is our DFT code, but for the channel's lattice and spin–orbit shift and the permittivity, which are VASP's. The interfaces are abrupt, with no interlayer. A stack has a gap if r²SCAN gives it over 0.3 eV at its one k-point. The others are averaged in, and the barriers are unsound if they are the majority. The optical permittivity is from r²SCAN in VASP.", "check_against_measurements": {"summary": "Barriers for holes were compared with 18 photoemission values from three groups, mostly of simple oxides on GaN. A change of insulator within one group's values was 0.63 eV off, against 1.03 eV for predicting no change, but among the metal oxides alone it was hardly better than predicting no change. Barriers for electrons failed the same check (1.6 eV off, no better than no change), and oxynitrides, the interface's own dipole and the other properties are unchecked.", "properties": {"barrier for holes": {"bar": "missed, with an error in a change of 0.63 eV, where 0.5 was allowed and predicting no change gives 1.03", "least_change_taken_as_resolved": "0.65 eV"}}, "failed": {"barrier for electrons": "an error in a change of 1.63 eV, against a bar of 0.50 and 1.60 for predicting no change"}}, "known_limit": "Against 12 measured cases on GaN and SiC, ten of this method's conduction edges were within about 0.8 eV, as often high as low. MgO's was about 3 eV too low, and that of an oxide of Al and Ti 1.5 eV too high. So a change in the barrier for electrons between insulators was no better than predicting none.", "caveats": ["By our own rule, a cell is partly crystallised if its cations' strongest Bragg peak is over half a perfect crystal's. Glassy ones have 0.15 to 0.4 of it, and some lie between.", "The hybrid's gaps of these glasses can miss those of real films by about 2 eV either way. Silica's is 9.9 eV against a measured 8.9 (Afanas'ev and Stesmans, 2000), and MgO's barriers on GaN are 2.3 eV for holes and 0.1 for electrons, against a measured 1.2 and 2.8 (Supardan and colleagues, 2019)."], "against_photoemission": "This very pair wasn't compared. In the check's Al₂O₃ on GaN, the insulator's conduction edge over the channel's valence edge is 0.13 eV above the median of 3 series of measurements (whose values span 0.8 eV), and the barrier for holes is within 0.1 eV of the median of 2 series of measurements (whose values span 0.8 eV). In the check's Al₀.₆₄Ti₀.₃₆O₁.₆₈ on GaN, the insulator's conduction edge over the channel's valence edge is 1.55 eV above one group's measured value, and the barrier for holes is 0.66 eV above one group's measured value. Nitrogen moves the valence edge, and this design may miss by another amount.", "percent_of_stacks_with_a_gap": 90.0, "channel_gap_ev": 3.154, "values": {"electron_barrier_ev": 1.46, "hole_barrier_ev": 0.217, "insulator_gap_ev": 4.831, "density_g_cm3": 5.49, "optical_permittivity": 3.77}, "standard_errors_of_sampling": {"electron_barrier_ev": 0.171, "hole_barrier_ev": 0.128, "insulator_gap_ev": 0.108, "density_g_cm3": 0.033, "optical_permittivity": 0.034}, "partly_crystallised_but_counted_with_the_rest": {"stacks": "0 of 10", "cells_of_the_glass": "0 of 6"}, "definitions": "The barrier for holes is the channel's valence edge less the insulator's, and that for electrons is the insulator's conduction edge less the channel's. By our own rule, the glass's valence edge passes over one filled level for every 20 anions, which in oxides usually puts it 0.2 to 0.7 eV under the highest, and with nitrogen can put it further. Its conduction edge passes over up to as many empty levels that are spread over fewer than ten atoms.", "run_times": ["r²SCAN and HSE06 on the channel's crystal in our DFT code (4 atoms): 11 s on 16 vCPUs (Intel Xeon).", "melt, quench and vibrations of the glass with PET-MAD, 6 runs (109 atoms): 1,528 to 2,719 s each on 4 vCPUs (AMD EPYC).", "r²SCAN relaxation of the glass in our DFT code, 6 runs (109 atoms): 95 to 395 s each on 16 vCPUs (AMD EPYC).", "levels of the glass in our DFT code, once with HSE06 and twice with dielectric-dependent PBE0, 6 runs (109 atoms): 181 to 647 s each on 16 vCPUs (AMD EPYC, Intel Xeon).", "melt and quench of the insulator on the channel with PET-MAD, 10 runs (299 atoms): 1,351 to 4,237 s each on 16 vCPUs (AMD EPYC).", "r²SCAN relaxation of the stack in our DFT code, 10 runs (389 atoms): 424 to 868 s each on 16 vCPUs (AMD EPYC, Intel Xeon)."]}